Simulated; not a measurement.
{"formula": "Ca4N2S", "space_group": "Cmcm", "property": "dielectric response", "method": {"name": "r²SCAN perturbation theory, at 0 K", "program": "dft", "known_error": "In our tests against measurements, in r²SCAN, electronic permittivities of main-group and closed-shell compounds were typically 4% too high (65 crystals), and static ones under 20 were 4% off (85, mostly measured at room temperature)."}, "notes": ["In our tests on crystals that have gaps under 1.5 eV and no Pb or Bi, the electronic permittivity was up to 40% off.", "The indices and the reflectance, at normal incidence, hold well below the gap and above the vibrations, and the polarisability is by Clausius and Mossotti's relation. A single permittivity is a mean over directions, and the single index and the reflectance follow from the mean electronic permittivity. The principal indices are listed lowest first, and the birefringence is their spread.", "Tensors have x along a and y in the plane of a and b, and a Born tensor is that of the atom at its site's listed position, with a row for each direction of the field. An element's sites are numbered in the structure's order.", "The listed frequencies are harmonic, at Γ and transverse, with each degenerate set given once. Stability away from Γ wasn't calculated.", "The remaining notes are on the crystal's structure and ground state.", "The gap in r²SCAN is typically 20 to 30% too narrow, by our tests."], "caution": "Some of these results are doubtful; see the notes after them.", "structure": {"cell": {"a": 3.667, "b": 12.106, "c": 11.931}, "sites": [["Ca", "4a", 0, 0, 0], ["Ca", "4c", 0, 0.4439, 0.25], ["Ca", "8f", 0, 0.2642, 0.604], ["N", "8f", 0, 0.3639, 0.069], ["S", "4c", 0, 0.1111, 0.25]], "relaxed_in": "r²SCAN", "starting_structure": "a calculated one from the Alexandria database"}, "values": {"static_permittivity": 19.5, "electronic_permittivity": 5.62, "ionic_permittivity": 13.9, "refractive_index": 2.37, "principal_refractive_indices": [2.342, 2.382, 2.387], "birefringence": 0.044, "reflectance_below_the_gap": 0.165, "electronic_polarisability_Å3_per_formula_unit": 19.2, "static_permittivity_tensor": [[25.8, 0, 0], [0, 16.4, 0], [0, 0, 16.4]], "electronic_permittivity_tensor": [[5.7, 0, 0], [0, 5.49, 0], [0, 0, 5.68]], "born_charges_e": [{"site": "Ca1", "mean": 2.33, "tensor": [[2.41, 0, 0], [0, 2.49, -0.14], [0, -0.17, 2.08]]}, {"site": "Ca2", "mean": 2.19, "tensor": [[2.13, 0, 0], [0, 2.17, 0], [0, 0, 2.26]]}, {"site": "Ca3", "mean": 2.08, "tensor": [[2.28, 0, 0], [0, 1.98, 0.11], [0, 0.01, 1.98]]}, {"site": "N", "mean": -3.19, "tensor": [[-3.4, 0, 0], [0, -3.14, -0.14], [0, -0.24, -3.04]]}, {"site": "S", "mean": -2.29, "tensor": [[-2.3, 0, 0], [0, -2.34, 0], [0, 0, -2.22]]}], "infrared_active_frequencies_cm-1": [74, 115, 147, 148, 150, 165, 195, 205, 231, 254, 257, 265, 282, 300, 329, 345, 398, 522], "permittivity_that_each_adds": [0.97, 2.88, 0.0, 0.7, 0.96, 0.08, 0.37, 1.01, 0.05, 0.02, 3.8, 0.09, 0.0, 0.97, 0.02, 0.76, 1.21, 0.04], "other_optical_frequencies_cm-1": [73, 109, 116, 128, 161, 182, 192, 193, 211, 231, 254, 258, 265, 265, 276, 282, 302, 382, 398, 448, 466], "highest_polar_longitudinal_frequency_cm-1": 538}, "ground_state": {"method": "r²SCAN", "program": "dft", "energy_above_hull_meV_per_atom": 17, "magnetic_order": "none"}, "notes_on_the_results": {"notes": ["The k-mesh may be coarse for the vibrations. It wasn't refined further, since a small error in their forces would change the static permittivity by under 4%.", "Of the 13.9 that the ions add to the mean permittivity, 3.80 comes from the vibration at 257 cm⁻¹ (kinetic energy 55% N, 33% Ca and 12% S), 2.88 from that at 115 cm⁻¹ (88% Ca and 12% N) and 1.21 from that at 398 cm⁻¹ (87% N and 12% Ca). The lowest vibration that adds 0.1 or more is at 74 cm⁻¹ (80% Ca and 11% S), and adds 0.97. The polar vibrations' mean frequency, weighted by what each adds and taken over inverse squares, is 153 cm⁻¹.", "The lowest optical vibration's kinetic energy is 76% Ca and 24% N, and the highest one's 86% N and 14% Ca.", "The structure's symmetry forbids piezoelectricity."]}, "run_times": {"this_property": ["r²SCAN DFPT Γ-point phonons, permittivity and Born charges with their ground state (14 atoms, 80 k-points, further k-points of its own for the field's response): 52 s on 16 vCPUs (AMD EPYC)."]}}